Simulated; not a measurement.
{"formula": "HfCu2P2", "space_group": "P-3m1", "property": "pair of antisites", "of": {"defect": "Cu and Hf on each other's sites", "charge": 0}, "method": {"name": "r²SCAN supercell, relaxed in a fixed cell", "program": "dft", "known_error": "It wasn't checked against measurement; in our tests larger cells changed it by up to 0.52 eV, and may change it by more where the two atoms aren't neighbours or leave their sites."}, "notes": ["Two nearby atoms of unlike elements, from among Cu and Hf, were exchanged in a supercell of 60 atoms that repeats every 9.7 Å, and all atoms were relaxed in the fixed cell.", "The values leave out spin–orbit coupling."], "values": {"energy_to_exchange_two_nearby_atoms_eV": 3.02}, "structure": {"cell": {"a": 3.782, "c": 6.134}, "sites": [["Hf", "1a", 0, 0, 0], ["Cu", "2d", "1/3", "2/3", 0.3646], ["P", "2d", "1/3", "2/3", 0.7527]], "relaxed_in": "r²SCAN", "starting_structure": "a calculated one from the Materials Project"}, "ground_state": {"method": "r²SCAN", "program": "dft", "energy_above_hull_meV_per_atom": 0, "magnetic_order": "none"}, "notes_on_the_results": {"notes": ["The pair is Cu–Hf (3.13 Å), whose exchange takes 3.02 eV.", "The mean distance to the atoms that were nearest to each site goes from 2.32 to 2.44 Å with Hf on Cu's site (4 P) and from 2.66 to 2.83 Å with Cu on Hf's site (6 P, which end at 2.25 to 3.56 Å). Those atoms are each site's nearest before the swap, and needn't be so afterwards. The distances that shorten by 0.4 Å or more, to under 3.6 Å, are 1 Cu–P from 2.66 to 2.25 Å, 1 Cu–Cu from 3.13 to 2.49 Å and 2 Cu–Hf from 3.78 to 3.02 Å. One Cu atom moves by 1.0 Å.", "A learned potential (PET-OMat) gave DFT its first guess. It also pushed the atoms around this pair to look for other minima, and the lowest that it reached in that way led DFT to the form that counts. Also relaxed: the same pair from its first guess, 0.03 eV higher."]}, "run_times": {"this_property": ["The learned potential PET-OMat, relaxations of a supercell with an antisite pair (60 atoms, 1 defect position): 38 s on 16 vCPUs (Intel Xeon).", "r²SCAN relaxation in a fixed cell, 3 runs (60 atoms, 3×3×3 k-mesh): from 2.1 min to 3.0 min (both of those: 6 steps) on 16 vCPUs (Intel Xeon), summing to 8.0 min.", "r²SCAN single point, 7 runs: from 28 s (5 atoms, 2,100 k-points) to 13 min (60 atoms, 175 k-points) on 16 vCPUs (Intel Xeon), summing to 32 min.", "r²SCAN single point (5 atoms, 324 k-points): 6 s on 4 vCPUs (Intel Xeon).", "Together these used 11 vCPU-hours.", "Its runs, timed or not, include those on the perfect crystal."]}}